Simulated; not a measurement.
{"formula": "Co3NiSi4", "space_group": "R3", "property": "optical response and colour of a metal", "method": {"name": "r²SCAN", "program": "dft", "known_error": "In our tests on 21 metals, its reflectance near 633 nm missed the measured one by 4 percentage points in the median, but by 19 to 28 in copper, TiN and AuAl₂, and in an earlier test by 38 in VN."}, "notes": ["The spectrum is that of independent particles, without local fields or spin–orbit coupling. The free electrons' damping isn't calculated, but taken as 0.1 eV. The transitions between bands are smeared by 0.1 eV, and their lifetimes, which would smooth peaks and dips, are left out.", "A reflectance is a flat surface's at normal incidence, and the colour is that of its mirror reflection in daylight. They and ε are means over polarisations. The film is free-standing and has that mean ε, and the sunlight is AM1.5G. The sphere is far smaller than the wavelength, and a value for a range is a mean over photon energy.", "The lowest plasmon is taken as the first energy at which ε₁ rises through zero with an ε₂ under 2, or under 5 if that zero is sharp. The strongest peak of energy loss can lie far higher. Over 8 eV ε₁ often grazes zero, so the plasmon can be many eV wide, and another zero could have counted. Its energy hasn't been tested against measurement.", "The remaining notes are on the crystal's structure and ground state.", "r²SCAN puts the magnetic metals Cr, Fe and Co too low in energy beside many of their compounds, so one that has been made can seem unstable, most of all where that element is among its competing phases."], "structure": {"cell": {"a": 6.212, "c": 7.64}, "sites": [["Co", "9b", 0.0281, 0.7613, 0], ["Ni", "3a", 0, 0, 0.5308], ["Si", "3a", 0, 0, 0.2251], ["Si", "9b", 0.1017, 0.3962, 0.4363]], "relaxed_in": "r²SCAN", "starting_structure": "a guess, made by putting other elements into another crystal's structure, and relaxing or resizing it with learned potentials"}, "values": {"unscreened_plasma_energy_of_free_electrons_eV": 3.19, "least_unscreened_plasma_energy_over_polarisations_eV": 2.51, "polarisation_of_plasmon_and_onset": "across c", "lowest_plasmon_eV": 22.08, "interband_onset_eV": null, "reflectance_percent": {"450 nm": 43, "550 nm": 47, "633 nm": 44, "650 nm": 44}, "permittivity_at_633_nm": {"ε1": 12, "ε2": 15}, "interband_ε2": {"0.5 eV": 2.0, "0.75 eV": 12, "1 eV": 22, "1.25 eV": 16, "1.5 eV": 12, "2 eV": 15, "3 eV": 12, "5 eV": 13}, "colour_CIELAB": {"L*": 73, "a*": -3, "b*": 3, "C*": 4}, "sunlight_absorbed_by_an_opaque_piece_percent": 55, "daylight_through_a_10_nm_film_percent": 25, "width_of_hyperbolic_range_eV": 0.01, "absorption_of_a_small_sphere_in_water_um2_per_um3": {"400 to 700 nm": 11, "700 to 1350 nm": 4.6}, "mean_interband_ε2_from_800_to_2500_nm": 14}, "ground_state": {"method": "r²SCAN", "program": "dft", "energy_above_hull_meV_per_atom": 13, "magnetic_order": "none"}, "notes_on_the_results": {"notes": ["The free electrons' plasma energy is 3.19 eV (3.5 across c and 2.5 along c). The plasmon is given for light polarised across c, where the crystal conducts best. That polarisation's ε₁ first rises through zero at 0.60 eV, but with an ε₂ of 9.4 that is too damped to count as a plasmon. The lowest zero that is sharp, or has little loss, is the plasmon at 22.08 eV.", "Up to 8 eV, the mean ε₂ of the transitions between bands has local peaks of 22 at 1.0 eV, 18 at 2.2 eV and 16 at 6.7 eV. For light polarised across c, the ε₂ of the transitions between bands is already over 1 at 0.3 eV, the lowest energy that is looked at, so no onset is given. A clear window, in which it stays under 1 just above the plasmon, is looked for only where the plasmon lies under 5 eV.", "Between 0.5 and 5 eV, a small sphere of it in water absorbs with its most prominent peak at 3.12 eV, where its cross-section for each volume is 18 μm² per μm³ and ε is 5.2 + 10i for the polarisation that absorbs most. By 5 eV that cross-section has risen further, to 25. The sphere's plasmon needs ε₁ near −3.5 and a small ε₂.", "From 0.48 eV to 0.60 eV, ε₁ is negative for one polarisation and positive for another. But to count as hyperbolic it has to be larger in size than ε₂ in both, and no such range is 0.05 eV wide. Within that stretch it comes nearest at 0.54 eV, where ε is −11 + 9.8i across c and 7.3 + 5.8i along c."]}, "run_times": {"this_property": ["r²SCAN single point with independent-particle optics (8 atoms, 686 k-points, 93 bands, k·p interpolation between the k-points): 85 s on 4 vCPUs (AMD EPYC)."]}}